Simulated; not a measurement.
{"formula": "Ca2BN2H", "space_group": "Pnma", "property": "electric field gradients and quadrupole couplings", "method": {"name": "r²SCAN", "program": "dft", "known_error": "In our tests on 74 crystals, 83 quadrupole couplings of various elements lay typically 10% from the measured ones, and within 25% four times in five, though small ones can be far off."}, "notes": ["The gradients are for atoms at rest. Vzz is the tensor's principal value of largest size. A coupling is the size of eQVzz/h, for the isotope's tabulated quadrupole moment Q (Stone, IAEA, INDC(NDS)-0833, 2021). A site's number counts its element's sites in the structure's order.", "Our tests had no ²H, and no ¹⁴N in a molecule. Where water or a CH₃, NH₃ or NH₄ group turns, a measured coupling is an average, and can be far smaller.", "The remaining notes are on the crystal's structure and ground state.", "The gap in r²SCAN is typically 20 to 30% too narrow, by our tests."], "caution": "Some of these results are doubtful; see the notes after them.", "structure": {"cell": {"a": 9.158, "b": 3.654, "c": 9.953}, "sites": [["Ca", "4c", 0.0264, 0.25, 0.1557], ["Ca", "4c", 0.1768, 0.25, 0.5241], ["B", "4c", 0.2344, 0.25, 0.8236], ["N", "4c", 0.1525, 0.25, 0.9359], ["N", "4c", 0.321, 0.25, 0.7171], ["H", "4c", 0.4592, 0.25, 0.104]], "relaxed_in": "r²SCAN", "starting_structure": "a measured one from the Crystallography Open Database"}, "values": {"sites": {"Ca1": {"Vzz_1e21_V_per_m2": 2.58, "asymmetry": 0.71, "isotope": "43Ca", "quadrupole_coupling_size_MHz": 2.55, "highest_NQR_line_MHz": 0.517}, "Ca2": {"Vzz_1e21_V_per_m2": -2.16, "asymmetry": 0.98, "isotope": "43Ca", "quadrupole_coupling_size_MHz": 2.13, "highest_NQR_line_MHz": 0.408}, "B": {"Vzz_1e21_V_per_m2": -3.5, "asymmetry": 0.01, "Vzz_axis": "towards a neighbouring N", "isotope": "11B", "quadrupole_coupling_size_MHz": 3.43, "highest_NQR_line_MHz": 1.72}, "N1": {"Vzz_1e21_V_per_m2": -0.49, "asymmetry": 0.24, "isotope": "14N", "quadrupole_coupling_size_MHz": 0.241, "highest_NQR_line_MHz": 0.195}, "N2": {"Vzz_1e21_V_per_m2": -1.2, "asymmetry": 0.15, "isotope": "14N", "quadrupole_coupling_size_MHz": 0.595, "highest_NQR_line_MHz": 0.468}, "H": {"Vzz_1e21_V_per_m2": 0.03, "asymmetry": 0.9, "isotope": "2H", "quadrupole_coupling_size_MHz": 0.0021, "highest_NQR_line_MHz": 0.002}}}, "ground_state": {"method": "r²SCAN", "program": "dft", "energy_above_hull_meV_per_atom": 0, "magnetic_order": "none"}, "notes_on_the_results": {"notes": ["Among the atoms of B, Vzz lies along 2 different directions.", "By Löwdin's projections, B's p orbital along the axis of Vzz holds 0.81 electrons, and the two across it 0.69 each on average. These counts move charge from anions to cations, so they compare only between sites with like neighbours, and to about 0.03 electron. In our tests an imbalance of under 0.2 electron followed the gradient poorly.", "Where the asymmetry is near 1, Vzz's sign and axis say little."]}, "run_times": {"this_property": ["r²SCAN single point with electric field gradients (24 atoms, 126 k-points): 5 s on 16 vCPUs (AMD EPYC).", "r²SCAN single point (24 atoms, 126 k-points): 14 s on 16 vCPUs (Intel Xeon).", "Together these used 5.1 vCPU-minutes."]}}